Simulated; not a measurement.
{"formula": "NbNi4Al3", "space_group": "R-3m", "property": "relaxed structure and formation energy", "method": {"name": "r²SCAN", "program": "dft", "known_error": "On alloys and other crystals with few anions or none in our tests, it missed measured formation enthalpies by 0.05 eV per atom and volumes by 1.5% on average. Its competing phases and elements may have used any of our builds. Put on one zero, their energies agreed within 0.13 meV per atom in nine of ten, but about one magnetic run in fifty ended in another state."}, "notes": ["A learned potential took the relaxation's first steps, and DFT finished it. No distortion of lower symmetry was looked for, except any that an order of spins or orbitals brings, so the crystal may be unstable against one.", "The hull is built from a list of measured and predicted phases of these elements, in the same method. Most of those were relaxed by a learned potential and then loosely by DFT, which in a few left the potential's cell as it was.", "In our tests the cohesive energies of 22 transition metals missed by 0.4 eV per atom on average, and a compound carries its elements' errors in proportion.", "The states at the Fermi level are averaged over about 0.1 eV.", "A label such as Ni1 counts that element's sites, in the structure's order.", "The formation energy is relative to bcc Nb, ferromagnetic fcc Ni and fcc Al.", "Our list of phases has no other structure of this formula, so none was compared."], "values": {"formation_energy_eV_per_atom": -0.519, "energy_above_hull_meV_per_atom": 54, "cohesive_energy_eV_per_atom": 5.0, "band_gap_eV": 0.0, "states_at_fermi_level_per_eV_per_atom": 0.58, "unenhanced_sommerfeld_coefficient_mJ_per_K2_per_mol_of_atoms": 1.38, "density_g_per_cm3": 6.77, "volume_Å3_per_atom": 12.52, "magnetic_order": "none", "dimensions_of_bonding": 3, "is_polar": false, "nearest_neighbours_Å": {"Ni–Al": 2.47, "Nb–Ni": 2.56}, "neighbours": {"Nb": "8 Ni (6 at 2.56 and 2 at 2.57 Å) and 6 Al at 2.95 Å", "Ni1": "7 Al (3 at 2.51, 3 at 2.52 and 1 at 2.53 Å), 1 Nb at 2.57 Å and 6 Ni (3 at 2.87 and 3 at 2.92 Å)", "Ni2": "5 Al (1 at 2.47, 3 at 2.50 and 1 at 2.71 Å), 3 Nb at 2.56 Å and 3 Ni at 2.87 Å", "Al1": "8 Ni (2 at 2.47 and 6 at 2.52 Å) and 6 Al at 2.91 Å", "Al2": "8 Ni at 2.50 to 2.71 Å, 3 Al at 2.91 Å and 3 Nb at 2.95 Å"}, "lowest_mixture_of_other_formulas": [{"formula": "NiAl", "space_group": "Pm-3m", "share_of_atoms": 0.5, "formation_energy_eV_per_atom": -0.676, "structure_is_from": "the Materials Project"}, {"formula": "Ni2NbAl", "space_group": "P6_3/mmc", "share_of_atoms": 0.5, "formation_energy_eV_per_atom": -0.47, "structure_is_from": "Alexandria"}], "energy_above_that_mixture_meV_per_atom": 54}, "structure": {"cell": {"a": 4.108, "c": 20.565}, "sites": [["Nb", "3a", 0, 0, 0], ["Ni", "6c", 0, 0, 0.1252], ["Ni", "6c", 0, 0, 0.38], ["Al", "3b", 0, 0, 0.5], ["Al", "6c", 0, 0, 0.2483]], "relaxed_in": "r²SCAN", "before_relaxation": {"source": "a calculated one from the Alexandria database", "space_group": "R-3m", "cell": {"a": 4.139, "c": 20.823}, "sites": [["Nb", "3a", 0, 0, 0], ["Ni", "6c", 0, 0, 0.1256], ["Ni", "6c", 0, 0, 0.3813], ["Al", "3b", 0, 0, 0.5], ["Al", "6c", 0, 0, 0.2492]]}}, "notes_on_the_results": {"notes": ["No lower state came from starting with parallel or opposed spins."]}, "run_times": {"relaxation_and_ground_state": ["The learned potential PET-OMat, first guess at the structure, which DFT may not use (8 atoms): 10 s on 4 vCPUs (AMD EPYC).", "r²SCAN single point, 9 runs: from 7 s (8 atoms, 108 k-points, spin-polarised) to 17 s (16 atoms, 196 k-points, spin-polarised, light settings) on 4 vCPUs, summing to 1.7 min.", "r²SCAN single point, 2 runs (16 atoms, 196 k-points, spin-polarised, light settings): 8 to 12 s each on 16 vCPUs (AMD EPYC).", "r²SCAN relaxation (8 atoms, 400 k-points, 6 steps): 16 s on 4 vCPUs (Intel Xeon).", "r²SCAN single point with band energies (8 atoms, 500 k-points, bands at 213 k-points): 11 s on 4 vCPUs (AMD EPYC).", "Together these used 14 vCPU-minutes."]}}